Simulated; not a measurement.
{"formula": "Na3Cd2IrO6", "space_group": "C2/m", "property": "Bader charges", "method": {"name": "r²SCAN, with Bader's analysis of the density", "program": "our DFT code", "known_error": "In our tests on over 100 crystals, our DFT code's and VASP's mean charges of an element differed by 0.01 e in the median, and by about 0.3 e at most, in perchlorates, where our DFT code's match a calculation with all the electrons."}, "notes": ["A Bader charge is not an oxidation state: in a salt it's usually smaller, and in an alloy it also counts how the atoms share the space.", "Our own script averages the atoms' charges, and gives any maximum of the density on a bond between two like atoms of a non-metal or metalloid to those atoms.", "Electrons between the atoms, as in an electride, count as an atom's unless the density has a maximum there.", "The values leave out spin–orbit coupling.", "The remaining notes are on the crystal's structure and ground state.", "Without a U, r²SCAN can turn an insulating oxide or halide with moments into a metal.", "The magnetic orders were compared without spin–orbit coupling, which is strong on Ir, and can change which is lowest.", "r²SCAN can give a metal moments that are too large, or that the real one lacks, and can choose the wrong order."], "caution": "The crystal's structure or ground state is in some doubt; see the notes after the results.", "values": {"mean_charges_e": {"Na": 0.87, "Cd": 1.22, "Ir": 1.98, "O": -1.17}, "mean_basin_volumes_Å3": {"Na": 8.0, "Cd": 14.7, "Ir": 11.5, "O": 13.8}}, "structure": {"cell": {"a": 5.685, "b": 9.835, "c": 5.648, "beta": 110.46}, "sites": [["Na", "2a", 0, 0, 0], ["Na", "4g", 0, 0.3322, 0], ["Cd", "4h", 0, 0.1685, 0.5], ["Ir", "2d", 0, 0.5, 0.5], ["O", "4i", 0.2833, 0, 0.7046], ["O", "8j", 0.2168, 0.3535, 0.7172]], "relaxed_in": "r²SCAN", "starting_structure": "a measured one from the Crystallography Open Database"}, "ground_state": {"method": "r²SCAN", "program": "our DFT code", "energy_above_hull_meV_per_atom": 17, "magnetic_order": "antiferromagnetic"}, "notes_on_the_results": {"notes": ["The remaining notes are on the crystal's structure and ground state.", "Spin–orbit coupling takes the ground state's density of states at the Fermi level from 0.08 to 0.14 per eV per atom.", "By the formula's charges, its Ir has four 5d electrons, and in an octahedron spin–orbit coupling usually leaves such an ion with no moment (J = 0). So the real crystal may well have no moments on Ir, and no order of them. In our tests K₂OsBr₆ and Ba₂YIrO₆ kept their moments even with the coupling, though both are really non-magnetic (Warzanowski et al., doi:10.1103/PhysRevB.108.125120, 2023; and Hammerath et al., arXiv:1707.06027, 2017)."]}, "run_times": {"this_property": ["Our DFT code, r²SCAN single point with Bader charges (24 atoms, 400 k-points, spin-polarised): 1.9 min on 16 vCPUs (AMD EPYC)."]}}